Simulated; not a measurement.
{"stack_from_the_bottom_up": "Mo(110) | 4 atomic planes of Al(111) | Mo(110)", "subject": "The electrical resistance and the adhesion of a thin crystalline layer between two conductors, as at the floor of a via in a chip's wiring.", "series": ["Conductors on both sides of 4 atomic planes of Al(111) (what changes is the conductor, and with it the match of the lattices)", "Liners between two crystals of Mo(110) (what changes is the liner, which is one sheet, a film of about 1 nm, or a few such films)"], "method": {"structure": "Plane-wave PAW r²SCAN in our DFT code, at 0 K, with a smooth cutoff centred on 450 eV and no spin–orbit coupling. The slab has 140 atoms and 70 Å², with vacuum beyond it and a dipole correction. Its crystals share one plane lattice, at which each bulk was relaxed along the normal. Each lead's outer planes keep that bulk's spacing, and the upper ones move as one block. The rest was relaxed with 12 k-points in the plane and 0.2 eV of Gaussian smearing, without spin.", "search": "The learned potentials PET-MAD-XS and PET-MAD proposed forms, in 360 relaxations and short anneals. Those varied each crystal's translation and twin, and the number of each lead's atoms at its face (by whole formula units), which come from or go to its bulk. 2 of 2 independent searches ended within 0.01 J/m² of PET-MAD's lowest. r²SCAN relaxed 3 forms, and the lowest that kept both leads' crystals whole is given. The faces, their terminations and orientation, and the repeat were chosen, and not searched. The interfaces were kept sharp, so mixing and reaction weren't tried.", "resistance": "Landauer transmission at zero bias between two semi-infinite perfect crystals, from plane-wave PAW DFT in our DFT code, in r²SCAN, PBEsol and LAK (the meta-GGA of Lebeda, Aschebrock and Kümmel), all on one structure. The junction's potential comes from a slab of 240 atoms, with about 15 Å or more of each crystal, k-points that span 38 Å or more, a Gaussian smearing of 0.1 eV and no search for lower electronic states. Each crystal's potential comes from a bulk run of its own. The plane waves fade out smoothly around 450 eV in r²SCAN, 300 eV in PBEsol and 570 eV in LAK. The conductance per area, G, is averaged over the electrons' energies at 300 K, with the atoms at rest, and is summed over 74 inequivalent k-points in r²SCAN, on a fixed mesh of 18×8. With G₁ and G₂ the perfect crystals' ballistic conductances, the specific resistance is 1/G − (1/G₁ + 1/G₂)/2, a formula that takes the arriving electrons' directions to be randomised. 1 fΩ m² is 10⁻¹⁵ Ω m².", "adhesion": "The work of adhesion parts two materials. A bare lead is left with a perfect, pure face, for which any atoms come from or go to its bulk, and a film stays on its other side. The stack has the same layers from both ends, so only its upper side was parted. Each half keeps the stack's plane lattice, and was shaken and relaxed by r²SCAN, with no search for reconstructions. The energies are single points with 24 k-points and 0.15 eV of smearing, extrapolated to none, each with a search for lower electronic states, which tries other magnetic orders in r²SCAN only. PBEsol and RPBE use r²SCAN's structures, scaled evenly to their own mean volume of the two leads."}, "checks_and_errors": {"resistance": "This method missed its lab check. On sharp joins of 27 pairs of elemental metals, the main method differed from the resistances measured in cold, mostly sputtered multilayers by a factor of 1.8 on average, with 16 too high, and several off by over threefold. A magnet counted by a quarter of the sum of its two spins' resistances. Without the 4 pairs that mix most in those samples the mean factor was 1.6. Where two pairs' measurements differ by over 75%, it ordered them rightly 83% of the time. Through a layer of h-BN it was many orders of magnitude under the one measurement, whose transferred sheet may not have been in clean contact. We found no usable measurement for a conducting liner, a residue or a compound's join. As a second code, SIESTA with TBtrans repeated 88 of our smaller junctions in PBEsol, on the same structures and by the same formula. Of those, 53 had a liner or residue, and 81 were drawn at random. It gave no result on 2 more. It hadn't finished 2 more. Our DFT code's whole resistance differed from SIESTA's by a median 1.9%, and by at most 17%.", "adhesion": "Works of adhesion missed our lab check, on 12 similar pairs, nearly all with Cu. Clean cells at 0 K differed from the measurements, most of which were made hot, by 99% of their size on average (10 too high).", "our_tests_of_these_stacks": "In 12 stacks, longer leads with refined k-points moved the resistance by under 4%, but by 9% through graphene. In eight, denser k-points moved the work by under 1%. Relaxing 4 Å more of each lead moved the work by up to 3%, and the resistance by up to 4% in six joins and by 5, 9 and 21% through three crystalline films. In 11 such stacks drawn at random, a search of twice the effort from another seed found a form over 0.01 J/m² lower once, by 0.08 J/m². The match matters more: Mo(001) | TiN(001) | Mo(001) had about three times the resistance and twice the adhesion with Mo[100] along TiN[110], atom for atom, as with their cube axes aligned, at 8:9 cells.", "limits": "The film has no vacancies or grain boundaries, and its atoms are at rest, so it lacks a real film's own resistivity, and its resistance needn't rise with its thickness. A real liner is often amorphous, off its formula or oxidised. A small repeat has no widely spaced misfit dislocations, and fixes the crystals' orientation and strain."}, "layers_in_r²SCAN": {"lower Mo": {"crystal": "bcc", "surface_cells": 10, "principal_strains_in_the_plane_percent": [2.0, -2.6], "strain_along_the_normal_percent": 0.4}, "Al": {"crystal": "fcc", "surface_cells": 10, "principal_strains_in_the_plane_percent": [2.8, -1.9], "height_from_its_lowest_atom_to_its_highest_A": 7.08, "mean_and_largest_distance_of_an_atom_from_its_crystal's_site_A": [0.45, 1.37], "least_angle_between_its_closest_rows_and_those_of_the_crystal_below_deg": 0}, "upper Mo": {"crystal": "bcc", "surface_cells": 10, "principal_strains_in_the_plane_percent": [2.0, -2.6], "strain_along_the_normal_percent": 0.4, "least_angle_between_its_closest_rows_and_those_of_the_crystal_below_deg": 0}, "atoms_added_to_the_lower_and_the_upper_lead's_perfect_face": [0, 0]}, "resistance": {"by_method": {"r²SCAN": {"specific_resistance_fOhm_m2": 1.34, "conductance_per_fOhm_m2": 0.4524, "perfect_crystal's_ballistic_conductance_per_fOhm_m2": 1.15, "percent_of_channels_reflected": 60.8, "change_in_the_resistance_on_every_other_k_point_percent": 2.8}, "PBEsol": {"specific_resistance_fOhm_m2": 1.22, "conductance_per_fOhm_m2": 0.4866, "perfect_crystal's_ballistic_conductance_per_fOhm_m2": 1.2, "percent_of_channels_reflected": 59.6, "change_in_the_resistance_on_every_other_k_point_percent": 3.3}, "LAK": {"specific_resistance_fOhm_m2": 1.47, "conductance_per_fOhm_m2": 0.4218, "perfect_crystal's_ballistic_conductance_per_fOhm_m2": 1.11, "percent_of_channels_reflected": 61.9, "change_in_the_resistance_on_every_other_k_point_percent": 2.7}}, "range_across_methods_as_percent_of_their_mean": 18.1, "what_it_adds_to_a_via_of_10_by_10_nm_in_r²SCAN_ohm": 13.4}, "adhesion": {"Al | upper Mo": {"work_of_adhesion_J_m2": {"r²SCAN": 4.01, "PBEsol": 4.07, "RPBE": 3.39}, "work_functions_of_the_parted_faces_in_r²SCAN_eV": {"lower half": 4.1, "upper half": 4.56}}}, "with_copper_for_comparison": {"Cu(111) | 4 atomic planes of Al(111) | Cu(111)": {"specific_resistance_fOhm_m2": {"r²SCAN": 0.228, "PBEsol": 0.183, "LAK": 0.247}, "work_of_adhesion_J_m2": {"r²SCAN": 2.57, "PBEsol": 2.7, "RPBE": 1.99}}}, "bonds_and_charges_in_r²SCAN": {"lower Mo | Al": {"spacing_of_the_two_first_layers_A": 2.14, "their_ranges_of_heights_A": [0.05, 0.07], "pairs_of_the_two_materials": {"Mo-Al": {"shortest_A": 2.63, "within_3.19_A": {"per_nm2": 57.4, "mean_A": 2.87}}}, "atoms_at_the_interface": {"lower Mo": {"Mo": {"atoms": 10, "mean_bader_charge_e": -0.46}}, "Al": {"Al": {"atoms": 10, "mean_bader_charge_e": 0.44}}}}, "Al | upper Mo": {"spacing_of_the_two_first_layers_A": 2.14, "their_ranges_of_heights_A": [0.07, 0.05], "pairs_of_the_two_materials": {"Al-Mo": {"shortest_A": 2.63, "within_3.19_A": {"per_nm2": 57.4, "mean_A": 2.87}}}, "atoms_at_the_interface": {"Al": {"Al": {"atoms": 10, "mean_bader_charge_e": 0.44}}, "upper Mo": {"Mo": {"atoms": 10, "mean_bader_charge_e": -0.46}}}}, "the leads' deeper relaxed planes": {"lower Mo": {"Mo": {"atoms": 20, "mean_bader_charge_e": 0.02}}, "upper Mo": {"Mo": {"atoms": 20, "mean_bader_charge_e": 0.02}}}, "net_bader_charge_e_per_nm2": {"lower Mo": -6.1, "Al": 12.2, "upper Mo": -6.1}}, "notes": ["The Al is partly rebuilt, with its atoms 0.5 Å from its crystal's sites on average, and up to 1.4 Å."], "structure": {"about": "The relaxed slab. Its first 20 atoms and its next 20 are perfect crystal, which the lower and the upper lead continue.", "cell_A": [[5.5533, 0.0, 0.0], [1.1609, 12.547, 0.0], [0.0, 0.0, 43.0]], "atoms_A": [["Mo", 3.796, 5.019, 8.736], ["Mo", 2.918, 7.528, 8.736], ["Mo", 2.039, 10.038, 8.736], ["Mo", 0.0, 0.0, 8.736], ["Mo", 4.675, 2.509, 8.736], ["Mo", 1.02, 5.019, 8.736], ["Mo", 5.695, 7.528, 8.736], ["Mo", 4.816, 10.038, 8.736], ["Mo", 2.777, 0.0, 8.736], ["Mo", 1.898, 2.509, 8.736], ["Mo", 4.745, 6.274, 6.5], ["Mo", 3.867, 8.783, 6.5], ["Mo", 2.989, 11.292, 6.5], ["Mo", 0.949, 1.255, 6.5], ["Mo", 5.624, 3.764, 6.5], ["Mo", 1.969, 6.274, 6.5], ["Mo", 1.09, 8.783, 6.5], ["Mo", 5.765, 11.292, 6.5], ["Mo", 3.726, 1.255, 6.5], ["Mo", 2.847, 3.764, 6.5], ["Mo", 3.292, 0.717, 33.407], ["Mo", 5.331, 10.754, 33.407], ["Mo", 6.21, 8.245, 33.407], ["Mo", 1.535, 5.736, 33.407], ["Mo", 2.413, 3.226, 33.407], ["Mo", 0.515, 0.717, 33.407], ["Mo", 2.554, 10.754, 33.407], ["Mo", 3.433, 8.245, 33.407], ["Mo", 4.311, 5.736, 33.407], ["Mo", 5.19, 3.226, 33.407], ["Mo", 4.241, 1.972, 35.642], ["Mo", 6.28, 12.009, 35.642], ["Mo", 1.605, 9.5, 35.642], ["Mo", 2.484, 6.99, 35.642], ["Mo", 3.362, 4.481, 35.642], ["Mo", 1.464, 1.972, 35.642], ["Mo", 3.504, 12.009, 35.642], ["Mo", 4.382, 9.5, 35.642], ["Mo", 5.261, 6.99, 35.642], ["Mo", 0.586, 4.481, 35.642], ["Mo", 0.936, 1.244, 15.399], ["Mo", 5.618, 3.756, 15.423], ["Mo", 4.763, 6.28, 15.423], ["Mo", 3.888, 8.79, 15.447], ["Mo", 2.997, 11.294, 15.43], ["Mo", 3.713, 1.244, 15.399], ["Mo", 2.841, 3.756, 15.423], ["Mo", 1.986, 6.28, 15.423], ["Mo", 1.111, 8.79, 15.447], ["Mo", 5.774, 11.294, 15.43], ["Mo", 1.898, 2.511, 13.199], ["Mo", 1.022, 5.019, 13.206], ["Mo", 5.698, 7.529, 13.215], ["Mo", 4.82, 10.035, 13.216], ["Mo", 2.779, -0.003, 13.202], ["Mo", 4.675, 2.511, 13.199], ["Mo", 3.799, 5.019, 13.206], ["Mo", 2.922, 7.529, 13.215], ["Mo", 2.043, 10.035, 13.216], ["Mo", 0.002, -0.003, 13.202], ["Mo", 2.848, 3.766, 10.974], ["Mo", 1.97, 6.276, 10.979], ["Mo", 1.092, 8.783, 10.981], ["Mo", 5.767, 11.289, 10.977], ["Mo", 3.726, 1.253, 10.973], ["Mo", 5.624, 3.766, 10.974], ["Mo", 4.747, 6.276, 10.979], ["Mo", 3.869, 8.783, 10.981], ["Mo", 2.99, 11.289, 10.977], ["Mo", 0.949, 1.253, 10.973], ["Al", 1.081, 4.996, 17.534], ["Al", 3.858, 4.996, 17.534], ["Al", 2.967, 7.492, 17.587], ["Al", 5.744, 7.492, 17.587], ["Al", 4.924, 10.015, 17.605], ["Al", 2.147, 10.015, 17.605], ["Al", 4.01, 12.525, 17.579], ["Al", 1.233, 12.525, 17.579], ["Al", 4.626, 2.466, 17.537], ["Al", 1.849, 2.466, 17.537], ["Al", 1.534, 6.292, 19.893], ["Al", 4.311, 6.292, 19.893], ["Al", 2.855, 8.763, 20.023], ["Al", 5.632, 8.763, 20.023], ["Al", 4.202, 11.208, 20.005], ["Al", 1.425, 11.208, 20.005], ["Al", 4.414, 1.144, 19.891], ["Al", 1.637, 1.144, 19.891], ["Al", 5.753, 3.711, 19.805], ["Al", 2.976, 3.711, 19.805], ["Al", 2.921, 6.971, 22.251], ["Al", 5.698, 6.971, 22.251], ["Al", 4.255, 9.552, 22.339], ["Al", 1.478, 9.552, 22.339], ["Al", 5.594, 12.119, 22.253], ["Al", 2.817, 12.119, 22.253], ["Al", 0.253, 2.055, 22.14], ["Al", 3.03, 2.055, 22.14], ["Al", 1.599, 4.5, 22.121], ["Al", 4.376, 4.5, 22.121], ["Al", 6.148, 8.267, 24.61], ["Al", 3.371, 8.267, 24.61], ["Al", 2.605, 10.797, 24.608], ["Al", 5.382, 10.797, 24.608], ["Al", 0.445, 0.739, 24.565], ["Al", 3.222, 0.739, 24.565], ["Al", 2.307, 3.249, 24.54], ["Al", 5.084, 3.249, 24.54], ["Al", 1.488, 5.772, 24.557], ["Al", 4.265, 5.772, 24.557], ["Mo", 2.555, 10.753, 28.944], ["Mo", 3.432, 8.245, 28.937], ["Mo", 4.309, 5.735, 28.929], ["Mo", 5.187, 3.229, 28.927], ["Mo", 0.514, 0.72, 28.941], ["Mo", 5.332, 10.753, 28.944], ["Mo", 6.208, 8.245, 28.937], ["Mo", 1.532, 5.735, 28.929], ["Mo", 2.41, 3.229, 28.927], ["Mo", 3.29, 0.72, 28.941], ["Mo", 3.504, 12.011, 31.17], ["Mo", 4.382, 9.498, 31.168], ["Mo", 5.259, 6.988, 31.164], ["Mo", 0.584, 4.481, 31.162], ["Mo", 1.463, 1.975, 31.165], ["Mo", 6.28, 12.011, 31.17], ["Mo", 1.605, 9.498, 31.168], ["Mo", 2.483, 6.988, 31.164], ["Mo", 3.361, 4.481, 31.162], ["Mo", 4.24, 1.975, 31.165], ["Mo", 5.244, 6.985, 26.722], ["Mo", 2.467, 6.984, 26.722], ["Mo", 1.612, 9.508, 26.721], ["Mo", 4.388, 9.508, 26.721], ["Mo", 3.517, 12.021, 26.745], ["Mo", 6.293, 12.021, 26.745], ["Mo", 4.233, 1.97, 26.714], ["Mo", 1.456, 1.97, 26.714], ["Mo", 0.566, 4.474, 26.697], ["Mo", 3.343, 4.474, 26.697]]}, "run_times": ["r²SCAN relaxation of a bulk crystal, in our DFT code, 2 runs (1 atoms): 4 s each on 8 vCPUs (AMD EPYC).", "r²SCAN relaxation of the bulk crystals on their common plane lattice, in our DFT code (1 atoms): 37 s on 16 vCPUs (AMD EPYC).", "search for the stack's forms with the learned potentials PET-MAD-XS and PET-MAD, 2 runs (140 atoms): 526 to 758 s each on 16 vCPUs (AMD EPYC).", "r²SCAN relaxation of the stack, in our DFT code, 3 runs (140 atoms): 28 to 51 s each on one H100.", "r²SCAN single point, in our DFT code (140 atoms): 74 s on one H100.", "r²SCAN relaxation of one of the parted halves, in our DFT code, 2 runs (50 to 90 atoms): 68 to 435 s each on 16 vCPUs (AMD EPYC, AMD EPYC 9755).", "r²SCAN single point, in our DFT code, 2 runs (50 to 90 atoms): 624 to 1,712 s each on 16 vCPUs (AMD EPYC, Intel Xeon).", "PBEsol relaxation of a bulk crystal, in our DFT code (1 atoms): 6 s on 8 vCPUs (AMD EPYC).", "PBEsol single point, in our DFT code, 2 runs (50 to 90 atoms): 367 to 3,395 s each on 16 vCPUs (AMD EPYC 9R45, Intel Xeon).", "RPBE relaxation of a bulk crystal, in our DFT code (1 atoms): 6 s on 8 vCPUs (AMD EPYC).", "RPBE single point, in our DFT code, in which at least one calculation stopped for want of memory: 362 s on 16 vCPUs (AMD EPYC).", "RPBE single point, in our DFT code (90 atoms): 32 s on one H100.", "RPBE single point, in our DFT code (50 atoms): 323 s on 16 vCPUs (AMD EPYC).", "PBEsol single point, in our DFT code (140 atoms): 1,295 s on 32 vCPUs (Intel Xeon).", "RPBE single point, in our DFT code (140 atoms): 554 s on 32 vCPUs (Intel Xeon).", "r²SCAN transmission in our DFT code (240 atoms): 107 s on one H100.", "PBEsol transmission in our DFT code (240 atoms): 112 s on one H100.", "LAK transmission in our DFT code (240 atoms): 151 s on one H100."]}